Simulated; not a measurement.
{"formula": "ZrCl2", "space_group": "R3m", "property": "relaxed structure and ground state", "method": {"name": "BEEF-vdW", "program": "VASP 6.6.1", "in_general": "The crystal is relaxed with density functional theory in VASP, a plane-wave PAW code, using BEEF-vdW, a nonlocal van der Waals functional that was trained on molecules, solids and surfaces, with spin. DFT starts from a learned potential's guess (PET-MAD or PET-OMat) where that lies near the starting structure, and from the starting structure too where the guess goes far. A few collinear magnetic orders are tried wherever a moment survives, and the relaxation keeps the starting symmetry unless such an order lowers it. All this is at 0 K, for perfectly ordered crystals, without zero-point energy, spin–orbit coupling or a Hubbard U. VASP gives the energies, forces and stresses, and our own optimiser moves the atoms and the cell, with the stress corrected for the finite cutoff."}, "structure": {"cell": {"a": 3.425, "c": 20.404}, "sites": [["Zr", "3a", 0, 0, 0], ["Cl", "3a", 0, 0, 0.2487], ["Cl", "3a", 0, 0, 0.418]], "relaxed_in": "BEEF-vdW", "starting_structure": "a measured one from the Crystallography Open Database", "before_relaxation": {"space_group": "R3m", "cell": {"a": 3.382, "c": 19.38}, "sites": [["Zr", "3a", 0, 0, 0], ["Cl", "3a", 0, 0, 0.246], ["Cl", "3a", 0, 0, 0.421]]}}, "values": {"volume_Å3_per_atom": 23.04, "density_g_per_cm3": 3.9, "formation_energy_eV_per_atom": -1.756, "band_gap_eV": 0.86, "least_direct_gap_eV": 1.47, "magnetic_order": "none"}, "measured": ["Measured at an unlisted temperature: a = 3.382 Å and c = 19.380 Å (Vestnik Moskovskogo Universiteta, Khimiya 14, 67, 1973; COD 1530902). The relaxed volume is 8.0% larger. In the measured cell, the relaxed fractional coordinates put every atom within 0.06 Å of its measured place."], "notes_on_the_results": {"notes": ["Relaxed ZrCl₂: space group R3m, 3 atoms in the primitive cell, 23.04 Å³ per atom, 3.90 g/cm³", "Neighbours: Zr has 6 Cl at 2.63 Å and 6 Zr at 3.43 Å [ZrCl₆ trigonal prism]. Cl1 has 3 Zr at 2.63 Å. Cl2 has 3 Zr at 2.63 Å.", "The strongest bonds, judged by their lengths, form layers, and the shortest contact between those is Cl–Cl at 3.89 Å.", "Formation energy: −1.756 eV per atom, from hcp Zr (space group P6_3/mmc) and Cl₂ molecules.", "Magnetism: no moments. No lower state came from starting with parallel or opposed spins.", "Band gap (BEEF-vdW): 0.86 eV, indirect, from a point near k = (0.34, 0.34, 0) to a point near k = (0.12, 0.12, 0). The least direct gap is 1.47 eV, at the zone-boundary point k = (0, 0, 1.5). Here k is in the reciprocal axes of the conventional cell."]}, "run_times": {"this_calculation": ["VASP, BEEF-vdW single point, 3 runs (light settings): from 11 s (3 atoms, 64 k-points) to 30 s (6 atoms, 32 k-points, spin-polarised) on 16 vCPUs, summing to 60 s.", "The learned potential PET-OMat, finite-difference Hessian to precondition DFT's relaxation, 2 runs (3 atoms): 10 s each on 4 vCPUs (AMD EPYC).", "VASP, BEEF-vdW relaxation, 2 runs (3 atoms): 56 s (338 k-points, 3 steps) and 78 s (196 k-points, 4 steps) on 16 vCPUs.", "VASP, BEEF-vdW single point with band energies (3 atoms, 338 k-points, bands at 248 k-points): 50 s on 16 vCPUs (AMD EPYC).", "Together these used 66 vCPU-minutes."]}}